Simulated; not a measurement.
{"formula": "CaY2Sn2", "space_group": "P4/mbm", "property": "optical response and colour of a metal", "method": {"name": "r²SCAN", "program": "dft", "known_error": "In our tests on 21 metals, its reflectance near 633 nm missed the measured one by 4 percentage points in the median, but by 19 to 28 in copper, TiN and AuAl₂, and in an earlier test by 38 in VN."}, "notes": ["The spectrum is that of independent particles, without local fields or spin–orbit coupling. The free electrons' damping isn't calculated, but taken as 0.1 eV. The transitions between bands are smeared by 0.1 eV, and their lifetimes, which would smooth peaks and dips, are left out.", "A reflectance is a flat surface's at normal incidence, and the colour is that of its mirror reflection in daylight. They and ε are means over polarisations. The film is free-standing and has that mean ε, and the sunlight is AM1.5G. The sphere is far smaller than the wavelength, and a value for a range is a mean over photon energy.", "The lowest plasmon is taken as the first energy at which ε₁ rises through zero with an ε₂ under 2, or under 5 if that zero is sharp. The strongest peak of energy loss can lie far higher. Over 8 eV ε₁ often grazes zero, so the plasmon can be many eV wide, and another zero could have counted. Its energy hasn't been tested against measurement."], "values": {"unscreened_plasma_energy_of_free_electrons_eV": 1.97, "polarisation_of_plasmon_and_onset": "none, as they are those of the mean ε", "lowest_plasmon_eV": 13.12, "interband_onset_eV": null, "reflectance_percent": {"450 nm": 47, "550 nm": 49, "633 nm": 46, "650 nm": 46}, "permittivity_at_633_nm": {"ε1": 6.3, "ε2": 16}, "interband_ε2": {"0.5 eV": 26, "0.75 eV": 24, "1 eV": 16, "1.25 eV": 19, "1.5 eV": 19, "2 eV": 16, "3 eV": 12, "5 eV": 8.5}, "colour_CIELAB": {"L*": 75, "a*": -2, "b*": 1, "C*": 3}, "sunlight_absorbed_by_an_opaque_piece_percent": 52, "daylight_through_a_10_nm_film_percent": 27, "width_of_hyperbolic_range_eV": 0.0, "absorption_of_a_small_sphere_in_water_um2_per_um3": {"400 to 700 nm": 16, "700 to 1350 nm": 4.9}, "mean_interband_ε2_from_800_to_2500_nm": 21}, "structure": {"cell": {"a": 8.029, "c": 4.497}, "sites": [["Y", "4g", 0.1747, 0.6747, 0], ["Ca", "2b", 0, 0, 0.5], ["Sn", "4h", 0.3738, 0.8738, 0.5]], "relaxed_in": "r²SCAN", "starting_structure": "a guess, made by putting other elements into a structure that a learned potential had relaxed, and scaling its cell"}, "ground_state": {"method": "r²SCAN", "program": "dft", "energy_above_hull_meV_per_atom": 87, "magnetic_order": "none"}, "notes_on_the_results": {"notes": ["The free electrons' plasma energy is 1.97 eV (1.9 across c and 2.0 along c). The mean ε₁ first rises through zero at 0.30 eV, but with an ε₂ of 34 that is too damped to count as a plasmon. The lowest zero that is sharp, or has little loss, is the plasmon at 13.12 eV.", "Up to 8 eV, the mean ε₂ of the transitions between bands has local peaks of 29 at 0.6 eV and 23 at 1.4 eV. It is already over 1 at 0.3 eV, the lowest energy that is looked at, so no onset is given. A clear window, in which it stays under 1 just above the plasmon, is looked for only where the plasmon lies under 5 eV.", "The absorption of a small sphere of it in water has no strong, clear peak between 0.5 and 5 eV, but rises to 56 μm² per μm³ by 5 eV. The sphere's plasmon needs ε₁ near −3.5 and a small ε₂.", "From 2.28 eV to 3.07 eV, ε₁ is negative for one polarisation and positive for another, and that is the widest of several such stretches. But to count as hyperbolic it has to be larger in size than ε₂ in both, and no such range is 0.05 eV wide. Within that stretch it comes nearest at 2.64 eV, where ε is −1.6 + 12i across c and 7.9 + 16i along c."]}, "run_times": {"this_property": ["r²SCAN single point with independent-particle optics (10 atoms, 216 k-points, 171 bands, k·p interpolation between the k-points): 2.0 min on 4 vCPUs (AMD EPYC)."]}}